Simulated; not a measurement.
{"formula": "YZr4O9", "space_group": "P1", "property": "a calculation that gave no result", "of": {"calculation": "the phonons' Boltzmann equation", "settings": {"functional": "r2SCAN", "temperature": 300, "grain": 100}}, "method": {"name": "the phonons' Boltzmann equation, for the crystal as relaxed in r²SCAN", "program": "dft"}, "notes": ["The remaining notes are on the crystal's structure and ground state.", "r²SCAN can choose the wrong magnetic order, or give one to a crystal that really has none."], "caution": "The crystal's structure or ground state is in some doubt; see the notes after the results.", "structure": {"cell": {"a": 5.193, "b": 6.144, "c": 6.252, "alpha": 80.55, "beta": 69.04, "gamma": 67.4}, "sites": [["Y", "1a", 0, 0, 0], ["Zr", "1a", 0.2536, 0.4237, 0.2126], ["Zr", "1a", 0.3607, 0.8475, 0.4292], ["Zr", "1a", 0.6423, 0.2449, 0.5503], ["Zr", "1a", 0.7587, 0.6566, 0.7957], ["O", "1a", 0.0544, 0.1662, 0.2788], ["O", "1a", 0.2235, 0.4902, 0.548], ["O", "1a", 0.3895, 0.7348, 0.1248], ["O", "1a", 0.4248, 0.9717, 0.7242], ["O", "1a", 0.5731, 0.0855, 0.2925], ["O", "1a", 0.6477, 0.3435, 0.8847], ["O", "1a", 0.7289, 0.5792, 0.4826], ["O", "1a", 0.9488, 0.935, 0.6652], ["O", "1a", 0.9968, 0.6279, 0.0086]], "relaxed_in": "r²SCAN", "starting_structure": "a calculated one from the Materials Project"}, "ground_state": {"method": "r²SCAN", "program": "dft", "energy_above_hull_meV_per_atom": 83, "magnetic_order": "ferromagnetic", "kind_of_order_is_decided_in_this_method": false}, "notes_on_the_results": {"notes": ["The conductivity isn't settled, since in 25 of the 148 pairs of displaced supercells the electrons settled with other magnetic moments than the crystal's at rest.", "The remaining notes are on the crystal's structure and ground state.", "The magnetic order is undecided, since the lowest states are too close to rank with confidence.", "The gap depends on the order: in r²SCAN and on the same k-points, another state, with opposed spins and no net moment, has a gap that is 0.12 eV wider.", "In r²SCAN, a gap as narrow as this crystal's is often half the real one, or less."]}, "run_times": {"this_calculation": ["Drawing of randomly displaced supercells: 5 s on 4 vCPUs (Intel Xeon).", "r²SCAN single point, 118 runs (spin-polarised): from 20 s (42 atoms, 3×3×3 k-mesh) to 5.8 min (70 atoms, 32 k-points) on 16 vCPUs, summing to 2.4 h.", "r²SCAN single point, 57 runs (spin-polarised): from 3 s (42 atoms, 3×3×3 k-mesh) to 6 s (70 atoms, 30 k-points) on one H100 GPU, summing to 4.1 min.", "r²SCAN single point, 125 runs (spin-polarised): from 40 s (42 atoms, 3×3×3 k-mesh) to 7.0 min (70 atoms, 24 k-points) on 4 vCPUs, summing to 5.1 h.", "Together these used 58 vCPU-hours and 4.1 min of an H100."]}}